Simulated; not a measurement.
{"formula": "Zr6CuP2", "space_group": "P-62m", "property": "relaxed structure and formation energy", "method": {"name": "r²SCAN", "program": "dft", "known_error": "On compounds other than oxides and halides in our tests, it missed measured formation enthalpies by 0.06 eV per atom and volumes by 1.6% on average. Its competing phases and elements may have used any of our builds. Put on one zero, their energies agreed within 0.13 meV per atom in nine of ten, but about one magnetic run in fifty ended in another state."}, "notes": ["A learned potential took the relaxation's first steps, and DFT finished it. No distortion of lower symmetry was looked for, except any that an order of spins or orbitals brings, so the crystal may be unstable against one.", "The hull is built from a list of measured and predicted phases of these elements, in the same method. Most of those were relaxed by a learned potential and then loosely by DFT, which in a few left the potential's cell as it was.", "In our tests the cohesive energies of 22 transition metals missed by 0.4 eV per atom on average, and a compound carries its elements' errors in proportion.", "The states at the Fermi level are averaged over about 0.1 eV.", "A label such as Zr1 counts that element's sites, in the structure's order.", "The formation energy is relative to ω-Zr (lower in r²SCAN than its usual form), fcc Cu and black P (measured enthalpies usually start from red P or else from white P, which lies higher).", "Our list of phases has no other structure of this formula, so none was compared."], "values": {"formation_energy_eV_per_atom": -0.796, "energy_above_hull_meV_per_atom": 67, "cohesive_energy_eV_per_atom": 5.77, "band_gap_eV": 0.0, "states_at_fermi_level_per_eV_per_atom": 0.9, "unenhanced_sommerfeld_coefficient_mJ_per_K2_per_mol_of_atoms": 2.11, "density_g_per_cm3": 6.56, "volume_Å3_per_atom": 18.94, "magnetic_order": "none", "dimensions_of_bonding": 3, "is_polar": false, "nearest_neighbours_Å": {"Zr–Cu": 2.62, "Zr–P": 2.77}, "neighbours": {"Zr1": "4 P at 2.87 Å, 8 Zr (2 at 3.03, 4 at 3.23 and 2 at 3.67 Å) and 1 Cu at 3.04 Å", "Zr2": "2 Cu at 2.62 Å, 2 P at 2.77 Å and 10 Zr (8 at 3.03 to 3.24 and 2 at 3.67 Å)", "Cu": "9 Zr (6 at 2.62 and 3 at 3.04 Å)", "P": "9 Zr (3 at 2.77 and 6 at 2.87 Å)"}, "shortest_distances_of_other_pairs_Å": {"Cu–Cu": 3.67}, "lowest_mixture_of_other_formulas": [{"formula": "Zr3P", "space_group": "P4_2/n", "share_of_atoms": 0.606, "formation_energy_eV_per_atom": -0.944, "structure_is_from": "the Materials Project"}, {"formula": "Zr9Cu2P4", "space_group": "P4/mbm", "share_of_atoms": 0.265, "formation_energy_eV_per_atom": -1.009, "structure_is_by_analogy": true}, {"formula": "Zr7Cu10", "space_group": "Cmce", "share_of_atoms": 0.129, "formation_energy_eV_per_atom": -0.183, "structure_is_from": "the Materials Project"}], "energy_above_that_mixture_meV_per_atom": 67}, "structure": {"cell": {"a": 7.321, "c": 3.672}, "sites": [["Zr", "3f", 0.4155, 0, 0], ["Zr", "3g", 0.7446, 0, 0.5], ["Cu", "1a", 0, 0, 0], ["P", "2d", "1/3", "2/3", 0.5]], "relaxed_in": "r²SCAN", "before_relaxation": {"source": "a calculated one from the Alexandria database", "space_group": "P-62m", "cell": {"a": 7.338, "c": 3.681}, "sites": [["Zr", "3f", 0.4162, 0, 0], ["Zr", "3g", 0.7427, 0, 0.5], ["Cu", "1a", 0, 0, 0], ["P", "2d", "1/3", "2/3", 0.5]]}}, "notes_on_the_results": {"notes": ["Through its 4 P, Zr1 shares edges with 8 Zr, and corners with 16 Zr (Zr–P–Zr 70 to 140°). Through its 2 P, Zr2 shares edges with 2 Zr, and corners with 12 Zr (Zr–P–Zr 70 to 140°). That count leaves out Cu.", "The relaxed crystal is itself among the listed phases, one built by analogy with a form of Zr₆CuBi₂.", "No lower state came from starting with parallel or opposed spins. The first, coarse run had moments, which died in the relaxation."]}, "run_times": {"relaxation_and_ground_state": ["The learned potential PET-MAD, first guess at the structure, which DFT may not use (9 atoms): 11 s on 4 vCPUs (Intel Xeon).", "r²SCAN single point, 13 runs (9 atoms): from 8 s (250 k-points, light settings) to 59 s (250 k-points, spin-polarised, light settings) on 4 vCPUs, summing to 5.2 min.", "r²SCAN single point, 4 runs (18 atoms, spin-polarised, light settings): from 20 s (5×5×5 k-mesh) to 27 s (180 k-points) on 16 vCPUs (AMD EPYC), summing to 93 s.", "r²SCAN relaxation, 3 runs (9 atoms): from 12 s (686 k-points, 3 steps) to 28 s (250 k-points, spin-polarised, 6 steps) on 16 vCPUs (AMD EPYC), summing to 62 s.", "r²SCAN single point with band energies (9 atoms, 297 k-points, bands at 132 k-points): 10 s on 16 vCPUs (AMD EPYC).", "Together these used 66 vCPU-minutes."]}}